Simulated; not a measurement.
{"formula": "Cr4O(PO4)2", "space_group": "P2_1/c", "property": "electric field gradients and quadrupole couplings", "method": {"name": "r²SCAN+U (U = 1 eV on Cr)", "program": "dft", "known_error": "In our tests on 74 crystals, none a known magnet or with a U, 83 quadrupole couplings lay typically 10% from the measured ones, but small ones can be far off, and in four salts with nearly degenerate d orbitals Fe's Mössbauer splittings were mostly 1.6 to 3 times too large."}, "notes": ["The gradients are for atoms at rest. Vzz is the tensor's principal value of largest size. A coupling is the size of eQVzz/h, for the isotope's tabulated quadrupole moment Q (Stone, IAEA, INDC(NDS)-0833, 2021). A site's number counts its element's sites in the structure's order.", "The gradients are those of the magnetic state, whose order, uneven filling of the orbitals or slight distortion can give a site a gradient or an asymmetry that the structure's symmetry forbids. Where it makes a site's atoms differ, the largest is given. An NQR line leaves out the hyperfine field of that order, which would split it.", "The remaining notes are on the crystal's structure and ground state.", "In our tests on oxides, the gap in r²SCAN with a U missed measured ones by 0.5 eV on average, and was about as often too wide as too narrow.", "r²SCAN+U can choose the wrong magnetic order, or give one to a crystal that really has none."], "caution": "Some of these results are doubtful; see the notes after them.", "structure": {"cell": {"a": 6.38, "b": 11.951, "c": 9.461, "beta": 105.73}, "sites": [["Cr", "4e", 0.0413, 0.1369, 0.3162], ["Cr", "4e", 0.2838, 0.1104, 0.7537], ["Cr", "4e", 0.311, 0.5997, 0.453], ["Cr", "4e", 0.4176, 0.6116, 0.1005], ["P", "4e", 0.2144, 0.1787, 0.0863], ["P", "4e", 0.2546, 0.6197, 0.8055], ["O", "4e", 0.0192, 0.1062, 0.1003], ["O", "4e", 0.0193, 0.6475, 0.7305], ["O", "4e", 0.1436, 0.2075, 0.5182], ["O", "4e", 0.2527, 0.5571, 0.2368], ["O", "4e", 0.275, 0.5151, 0.908], ["O", "4e", 0.3313, 0.2043, 0.2546], ["O", "4e", 0.3578, 0.1096, 0.0146], ["O", "4e", 0.3712, 0.7101, 0.9153], ["O", "4e", 0.3801, 0.6025, 0.6874]], "relaxed_in": "r²SCAN+U (U = 1 eV on Cr)", "starting_structure": "a calculated one from the Materials Project"}, "values": {"sites": {"Cr1": {"Vzz_1e21_V_per_m2": -4.99, "asymmetry": 1.0, "isotope": "53Cr", "quadrupole_coupling_size_MHz": 18.1, "highest_NQR_line_MHz": 10.4}, "Cr2": {"Vzz_1e21_V_per_m2": -4.69, "asymmetry": 0.1, "isotope": "53Cr", "quadrupole_coupling_size_MHz": 17.0, "highest_NQR_line_MHz": 8.52}, "Cr3": {"Vzz_1e21_V_per_m2": -5.58, "asymmetry": 0.2, "isotope": "53Cr", "quadrupole_coupling_size_MHz": 20.2, "highest_NQR_line_MHz": 10.2}, "Cr4": {"Vzz_1e21_V_per_m2": 6.82, "asymmetry": 0.28, "isotope": "53Cr", "quadrupole_coupling_size_MHz": 24.7, "highest_NQR_line_MHz": 12.5}, "P1": {"Vzz_1e21_V_per_m2": 3.09, "asymmetry": 0.64}, "P2": {"Vzz_1e21_V_per_m2": -1.89, "asymmetry": 0.42}, "O1": {"Vzz_1e21_V_per_m2": 8.81, "asymmetry": 0.47, "Vzz_axis": "towards a neighbouring P", "isotope": "17O", "quadrupole_coupling_size_MHz": 5.45, "highest_NQR_line_MHz": 1.57}, "O2": {"Vzz_1e21_V_per_m2": 8.83, "asymmetry": 0.4, "Vzz_axis": "towards a neighbouring P", "isotope": "17O", "quadrupole_coupling_size_MHz": 5.47, "highest_NQR_line_MHz": 1.59}, "O3": {"Vzz_1e21_V_per_m2": 9.63, "asymmetry": 0.33, "Vzz_axis": "towards a neighbouring P", "isotope": "17O", "quadrupole_coupling_size_MHz": 5.96, "highest_NQR_line_MHz": 1.75}, "O4": {"Vzz_1e21_V_per_m2": -1.88, "asymmetry": 0.5, "Vzz_axis": "at 57° to its shortest bond (to Cr)", "isotope": "17O", "quadrupole_coupling_size_MHz": 1.16, "highest_NQR_line_MHz": 0.334}, "O5": {"Vzz_1e21_V_per_m2": 7.07, "asymmetry": 0.65, "Vzz_axis": "towards a neighbouring P", "isotope": "17O", "quadrupole_coupling_size_MHz": 4.38, "highest_NQR_line_MHz": 1.23}, "O6": {"Vzz_1e21_V_per_m2": 7.69, "asymmetry": 0.26, "Vzz_axis": "towards a neighbouring P", "isotope": "17O", "quadrupole_coupling_size_MHz": 4.76, "highest_NQR_line_MHz": 1.41}, "O7": {"Vzz_1e21_V_per_m2": 9.74, "asymmetry": 0.28, "Vzz_axis": "towards a neighbouring P", "isotope": "17O", "quadrupole_coupling_size_MHz": 6.03, "highest_NQR_line_MHz": 1.78}, "O8": {"Vzz_1e21_V_per_m2": 7.65, "asymmetry": 0.56, "Vzz_axis": "towards a neighbouring P", "isotope": "17O", "quadrupole_coupling_size_MHz": 4.73, "highest_NQR_line_MHz": 1.35}, "O9": {"Vzz_1e21_V_per_m2": 9.0, "asymmetry": 0.58, "Vzz_axis": "towards a neighbouring P", "isotope": "17O", "quadrupole_coupling_size_MHz": 5.57, "highest_NQR_line_MHz": 1.58}}}, "ground_state": {"method": "r²SCAN+U", "program": "dft", "energy_above_hull_meV_per_atom": 138, "magnetic_order": "antiferromagnetic"}, "notes_on_the_results": {"notes": ["By Löwdin's projections, O3's p orbital along the axis of Vzz holds 1.56 electrons, and the two across it 1.79 each on average; O7's p orbital along the axis of Vzz holds 1.56 electrons, and the two across it 1.79 each on average; O9's p orbital along the axis of Vzz holds 1.57 electrons, and the two across it 1.79 each on average. These counts move charge from anions to cations, so they compare only between sites with like neighbours, and to about 0.03 electron. In our tests such counts followed large changes of a gradient, but not always those of about 10%.", "Where the asymmetry is near 1, Vzz's sign and axis say little.", "The remaining notes are on the crystal's structure and ground state.", "The electrons with a U may settle in several states, and this is the lowest that a search found in this cell."]}, "run_times": {"this_property": ["r²SCAN+U single point with electric field gradients (60 atoms, 72 k-points, spin-polarised): 4.3 min on 16 vCPUs (AMD EPYC).", "r²SCAN+U single point (60 atoms, 72 k-points, spin-polarised): 13 min on 16 vCPUs (Intel Xeon).", "Together these used 4.5 vCPU-hours."]}}